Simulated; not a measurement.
{"formula": "SrVF6", "space_group": "P-1", "property": "lattice thermal conductivity", "of": {"temperature_K": 600}, "method": {"name": "the phonons' Boltzmann equation with three-phonon, four-phonon and isotope scattering but none by spins, and wave-like tunnelling between branches, on forces from r²SCAN+U", "program": "The DFT code, phono3py 4.13 and FourPhonon 1.3, with our own scripts for the force constants", "known_error": "In our tests near 300 K, some in PBEsol, crystals that were too anharmonic for this method or had imaginary modes came out at 0.3 to 4 times the measured value."}, "notes": ["The crystal is taken as perfectly ordered, and any mixing of its elements on one kind of site, as in a solid solution, would usually lower the conductivity, and greatly if their masses differ widely.", "The forces are those of the ferromagnetic state that was calculated, at 0 K. Heat that the spins carry is left out, and so is their scattering of phonons. That scattering would lower the lattice's part, above all where the spins are disordered. In our test at 300 K, MnF₂, MnO and MnTe, and NiO and Fe₂O₃ with a U, came out at 0.7 to 1.4 times their measured conductivities, but Cr₂O₃ at 3.4 times.", "An element's sites are numbered in the order in which the structure lists them.", "Wavevectors q are in the reciprocal axes of the conventional cell.", "The remaining notes are on the crystal's structure and ground state.", "In our tests on five chlorides and bromides, the gap in r²SCAN with a U was up to 1.5 eV too narrow. We have tested no fluoride, whose gap may be several eV too narrow.", "r²SCAN+U can choose the wrong magnetic order, or give one to a crystal that really has none.", "A U can give moments to a compound with one d electron that really has none, as it does the metal SrVO₃, and VO₂, whose ions really pair.", "With a U, an order of the d orbitals can distort a crystal far more than it really does."], "caution": "Some of these results are doubtful; see the notes after them.", "structure": {"cell": {"a": 4.626, "b": 4.646, "c": 4.819, "alpha": 98.12, "beta": 98.09, "gamma": 98.47}, "sites": [["Sr", "1a", 0, 0, 0], ["V", "1h", 0.5, 0.5, 0.5], ["F", "2i", 0.1886, 0.2582, 0.5767], ["F", "2i", 0.2504, 0.5717, 0.1878], ["F", "2i", 0.4251, 0.8165, 0.747]], "relaxed_in": "r²SCAN+U (U = 1 eV on V)", "starting_structure": "a calculated one, made by putting other elements into a structure from the Materials Project or the Crystallography Open Database and relaxing it with the learned potential PET-OMat"}, "values": {"conductivity_W_per_m_K": null}, "ground_state": {"method": "r²SCAN+U", "program": "dft", "energy_above_hull_meV_per_atom": 0, "magnetic_order": "ferromagnetic", "kind_of_order_is_decided_in_this_method": false}, "notes_on_the_results": {"notes": ["The conductivity isn't settled, since at 600 K the calculated widths of its phonons are on average 42.3% of their frequencies, counting none as over 100%, and we trust this perturbation theory only up to 8%. Without four-phonon scattering, whose calculated rates are unsure once they are so high, the mean width would be 25.0%. The fitted force constants give no imaginary phonon.", "The solution itself came to 0.91 W/(m K), as a mean over directions. That and the figures below may be far off, and count as no values. In our tests, crystals that were too anharmonic mostly came out at 0.4 to 0.9 times their measured conductivities, but CuI at 4 times. The force constants were fitted to the forces in 178 randomly displaced supercells, with Born charges found by perturbation theory with PBEsol+U, on the crystal as relaxed in that, with a U of 2.4 eV on V.", "By direction, the solution came to 0.93 W/(m K) along a, 0.92 along b and 0.87 along c.", "The heat capacity is 3.15 MJ/(m³ K). In displacements as large as classical thermal motion's, the cubic forces are 26% of the harmonic ones. The strongest bonds set that figure, which says little of a loosely held atom. Over all the modes, most of which carry little heat, the phonons' widths are on average 42.3% of their frequencies, and would be 25.0% without four-phonon scattering. Four-phonon collisions make 38% of the scattering of those that carry the heat.", "Half of the heat is carried by phonons below 148 cm⁻¹, and nine tenths below 599, in a spectrum that reaches 720 and whose widest gap runs from 499 to 544. Half is carried by free paths of over 0.19 nm, in modes that hold 8.9% of the heat capacity. Half is carried by phonons that are faster than 2.2 km/s, and half by those that live longer than 0.10 ps. These medians follow whichever modes still carry the heat, so more scattering can raise them.", "By frequency, in steps of 100 cm⁻¹ from zero, the shares of the heat are 41, 17, 11, 4, 10, 7 and 10%. By branch, counted from the lowest at each wavevector, the first 6 carry 9, 15, 13, 3, 3 and 3%, and the other 18 together 54%.", "These are the 8 modes with the largest shares of the heat on this mesh of 1,331 wavevectors, each with its number of equivalent wavevectors, its frequency, speed and lifetime, and their joint share: branch 3 at q = (0, 0, 1/11), ×2, 24 cm⁻¹, 4.2 km/s, 1.8 ps, 1.7%; branch 3 at q = (1/11, 0, 0), ×2, 31 cm⁻¹, 4.5 km/s, 0.96 ps, 1.1%; branch 2 at q = (0, 0, 1/11), ×2, 19 cm⁻¹, 3.0 km/s, 2.1 ps, 1.1%; branch 3 at q = (0, 1/11, 0), ×2, 31 cm⁻¹, 4.6 km/s, 0.81 ps, 1.0%; branch 3 at q = (1/11, 0, −1/11), ×2, 38 cm⁻¹, 4.3 km/s, 0.89 ps, 0.9%; branch 2 at q = (0, 1/11, 0), ×2, 18 cm⁻¹, 2.8 km/s, 1.8 ps, 0.8%; branch 3 at q = (1/11, −1/11, 0), ×2, 40 cm⁻¹, 4.4 km/s, 0.63 ps, 0.7%; branch 2 at q = (1/11, 0, 0), ×2, 20 cm⁻¹, 3.0 km/s, 1.3 ps, 0.7%. The modes nearest Γ also stand for the longer waves that the mesh misses, so their shares, and those of the lowest frequencies, depend on the mesh. The four-phonon rates are sampled at random, so the lifetime and share of a mode that is scattered mostly that way can be far off.", "It would be 18% higher without four-phonon scattering, the same with one isotope of each element, and the same by relaxation times. Tunnelling between modes gives 78% of it, or 0.71 W/(m K), which is left out of the shares of the heat above. In grains of 100 nm, whose walls scatter every phonon, it is 0.91 W/(m K), or 100% as much. That includes 0.71 W/(m K) of tunnelling, which was calculated again with the walls' scattering added to the modes' widths. Of the heat in those grains, tunnelling aside, half is carried below 150 cm⁻¹ and nine tenths below 600, and the lowest three branches carry 36%. With tunnelling, the conductivity within such a grain is 0.93 W/(m K) along a, 0.92 along b and 0.87 along c. Tunnelling isn't calculated again for the mean values without four-phonon scattering and with one isotope of each element, but is held at 0.71 W/(m K).", "By the fitted force constants, the lowest optical mode at Γ is 65 cm⁻¹, with 100% of its kinetic energy on F (36% on F1 and 35% on F3); and the lowest mode of the waves that double the cell, at q = (1/2, 0, 1/2), is 36 cm⁻¹, with 100% of its kinetic energy on F (52% on F1 and 30% on F3). Under 40 cm⁻¹ the fit can be off by tens of cm⁻¹, and can hide a weak instability. A mode can be low because its atoms are heavy, so these shares needn't show which atom is held most loosely.", "At 600 K its phonons are strongly damped. Heat then also shifts their frequencies, which is left out, and can change the value by a third or more.", "A separate calculation of its harmonic spectrum, by frozen waves, found no imaginary mode at its own wavevectors.", "The remaining notes are on the crystal's structure and ground state.", "The crystal's relaxation moved far from the starting structure.", "The crystal's relaxation began in space group R-3 with 8 atoms in the primitive cell, and didn't keep that symmetry.", "The magnetic order is undecided, since the lowest states are too close to rank with confidence.", "The gap depends on the order: in r²SCAN+U and on the same k-points, another state, with opposed spins and no net moment, has a gap that is 0.11 eV wider."]}, "run_times": {"this_property": ["Drawing of randomly displaced supercells: 2 s on 4 vCPUs (AMD EPYC).", "r²SCAN+U single point, 162 runs (spin-polarised): from 13 s (24 atoms, 24 k-points) to 92 s (40 atoms, 12 k-points) on 16 vCPUs (AMD EPYC), summing to 93 min.", "r²SCAN+U single point, 20 runs (24 atoms, 18 k-points, spin-polarised): 29 s to 2.0 min each on 4 vCPUs (AMD EPYC), summing to 16 min.", "PBEsol+U single point, 4 runs (8 atoms, spin-polarised): from 6 s (54 k-points, light settings) to 16 s (120 k-points) on 4 vCPUs (AMD EPYC), summing to 40 s.", "PBEsol+U search for the lowest filling of the orbitals, 2 runs (8 atoms, 36 k-points, spin-polarised, light settings): 6 to 34 s each on 4 vCPUs (AMD EPYC).", "PBEsol+U relaxation, 2 runs (8 atoms, spin-polarised): 18 s (120 k-points, 9 steps) and 18 s (420 k-points, 2 steps) on 16 vCPUs (AMD EPYC).", "PBEsol+U single point with band energies, 3 runs (8 atoms, 420 k-points, spin-polarised): from 11 s (bands at 15 k-points) to 14 s (bands at 344 k-points) on 16 vCPUs (AMD EPYC), summing to 37 s.", "PBEsol+U DFPT permittivity and Born charges with their ground state (8 atoms, 250 k-points, further k-points of its own for the field's response, spin-polarised): 2.2 min on 16 vCPUs (AMD EPYC).", "phono3py and FourPhonon, phonon Boltzmann transport with three-phonon scattering and randomly sampled four-phonon processes, after a fit of force constants to given forces (8 atoms, 1,331 three-phonon q-points): 8.3 min on 16 vCPUs (Intel Xeon).", "Together these used 29 vCPU-hours."]}}